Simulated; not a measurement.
{"formula": "ScV3Ru4", "space_group": "P4/mmm", "property": "magnetic moments under pressure", "method": {"name": "r²SCAN, from cells of slightly less and more volume with the shape and atoms relaxed, at 0 K", "program": "dft", "known_error": "In our tests of r²SCAN on three strongly magnetic metals, the net moment's fall with pressure was within 12% of the measured one in two of them, but three times too small in YFe₂, and in 29 crystals whose d ln m/d ln V was 1 or more, another meta-GGA found no magnetic order in half, and typically differed by a factor of two in the rest."}, "notes": ["The remaining notes are on the crystal's structure and ground state.", "r²SCAN can give a metal moments that are too large, or that the real one lacks, and can choose the wrong order."], "values": {"log_moment_slope_with_log_volume": 4.88, "hydrostatic_bulk_modulus_GPa": 212}, "structure": {"cell": {"a": 4.289, "c": 6.105}, "sites": [["Sc", "1a", 0, 0, 0], ["V", "1b", 0, 0, 0.5], ["V", "1c", 0.5, 0.5, 0], ["V", "1d", 0.5, 0.5, 0.5], ["Ru", "4i", 0, 0.5, 0.2618]], "relaxed_in": "r²SCAN", "starting_structure": "a calculated one from the Alexandria database"}, "ground_state": {"method": "r²SCAN", "program": "dft", "energy_above_hull_meV_per_atom": 37, "magnetic_order": "ferromagnetic"}, "notes_on_the_results": {"notes": ["With 2% less and more volume (steps of 0.02 in ln V), and the shape and atoms relaxed, in the same magnetic order, the pressure changes by +4.48 and −4.00 GPa, which is a bulk modulus of 212 GPa. Each 1% of volume changes a by 0.29% and c by 0.42%.", "The integral of the spin density's size, which is 0.32 μB per atom, changes by −8.66% when squeezed and by +10.85% when stretched, so d ln m/d ln V is 4.88. The net moment changes by −0.091 and +0.136 μB per formula unit."]}, "run_times": {"this_property": ["r²SCAN relaxation in a fixed cell, 7 runs (8 atoms, 768 k-points, spin-polarised): from 18 s to 41 s (both of those: 3 steps) on 16 vCPUs, summing to 3.5 min."]}}